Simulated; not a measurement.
{"formula": "MnCu5", "space_group": "Cmmm", "property": "plasma frequency and Fermi velocity", "method": {"name": "r²SCAN", "program": "The DFT code and BoltzTraP2 26.3.1", "known_error": "In our tests on 28 metals, its plasma frequencies missed the measured ones by 13% in the median and were mostly too high, most of all in the magnets Fe and FeSn, at 1.7 and 2.6 times the measured."}, "notes": ["BoltzTraP2 interpolated the bands from 1156 irreducible k-points. The sums over the Fermi surface are at 300 K, without spin–orbit coupling. The plasma frequency is Drude's, unscreened. All electrons are taken to have one mean free path λ, which isn't calculated. Correlations that make electrons heavier are left out.", "These are the figures of the magnetic order that is given, and can change much with that order.", "The remaining notes are on the crystal's structure and ground state.", "A non-collinear magnetic order, of which none was calculated, may be lower.", "r²SCAN can give a metal moments that are too large, or that the real one lacks, and can choose the wrong order."], "values": {"plasma_frequency_eV": 7.16, "rms_fermi_velocity_1e5_m_per_s": 8.35, "resistivity_times_mean_free_path_1e-16_ohm_m2": 8.72, "lowest_plasma_frequency_eV": 6.94, "highest_plasma_frequency_eV": 7.37, "resistivity_times_mean_free_path_along_best_axis_1e-16_ohm_m2": 8.25, "resistivity_times_mean_free_path_along_worst_axis_1e-16_ohm_m2": 9.73, "spin_polarisation_of_current_percent": 43}, "structure": {"cell": {"a": 3.653, "b": 10.893, "c": 3.624}, "sites": [["Mn", "2a", 0, 0, 0], ["Cu", "2c", 0.5, 0, 0.5], ["Cu", "4i", 0, 0.3315, 0], ["Cu", "4j", 0, 0.1695, 0.5]], "relaxed_in": "r²SCAN", "starting_structure": "a calculated one from the Alexandria database"}, "ground_state": {"method": "r²SCAN", "program": "dft", "energy_above_hull_meV_per_atom": 25, "magnetic_order": "ferromagnetic"}, "notes_on_the_results": {"notes": ["The plasma frequency is 7.37 eV along c, 7.16 along a and 6.94 along b, with a root mean square of 7.16.", "The resistivity times λ is 8.25 × 10⁻¹⁶ Ω m² along c, 8.34 along a and 9.73 along b, with a harmonic mean of 8.72.", "The mean plasma frequency is 6.06 eV for the majority spin and 3.82 eV for the minority spin, which add in squares. In these sums the two spins have 0.14 and 0.20 states per eV and atom, with root-mean-square velocities of 11.0 and 5.81 × 10⁵ m/s. With one relaxation time, the current's spin polarisation is 43%, in favour of the majority spin."]}, "run_times": {"this_property": ["r²SCAN single point with band energies, 7 runs (6 atoms, 1,536 k-points, spin-polarised): from 12 s (bands at 320 k-points) to 32 s (bands at 386 k-points) on 16 vCPUs, summing to 2.8 min.", "BoltzTraP2, band interpolation and Boltzmann transport, 3 runs (6 atoms, 9 bands): from 14 s (170 irreducible k-points) to 18 s (1,156 irreducible k-points) on 4 vCPUs (AMD EPYC), summing to 47 s.", "Together these used 47 vCPU-minutes."]}}